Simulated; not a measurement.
{"formula": "KSi2P3", "space_group": "C2/c", "property": "point defect", "of": {"defect": "K vacancy", "site": ["K", "8f", 0.0791, 0.1877, 0.0678]}, "method": {"name": "r²SCAN supercell at one k-point, searched from several starting structures in PBEsol, corrected for its size, and set against HSE06's band edges", "program": "VASP 6.6.1, with our DFT code for the band edges and the permittivity, and pydefect 0.10.1 for the correction", "known_error": "This sort of defect wasn't checked systematically, but donors' levels deeper than 0.1 eV were 0.4 eV from measured ones on average, and anion vacancies' 0.6 eV, and localised holes were up to 0.8 eV too deep; formation energies were 0.5 eV off for Schottky and Frenkel pairs, nearly all in halides, and a like calculation of neutral oxygen vacancies was 0.8 eV off."}, "notes": ["Charges from +1 to −1 were calculated, in a supercell of 96 atoms whose images lie 10.2 Å apart. There, at one mean-value k-point, away from Γ, VASP relaxed eleven defect structures with PBEsol, and then, with r²SCAN, the best at each charge that the defect held. A relaxation stops, often at its first step in the second functional, once it is predicted to gain under 4 meV more in the first or 8 meV in the second, and that gain is counted. One that runs out of steps may have up to 50 meV left. The size correction (after Kumagai and Oba) uses a static permittivity of 8.9 to 11.3 by axis. Of two sites it is on the one that is lowest at a charge of −1, by 0.04 eV in PBEsol. Its other charges were started only there, and on another site its levels may differ.", "The remaining notes are on the crystal's structure and ground state.", "The gap in r²SCAN is typically 20 to 30% too narrow, by our tests."], "caution": "Some of these results are doubtful; see the notes after them.", "structure": {"cell": {"a": 10.17, "b": 10.169, "c": 21.15, "beta": 96.91}, "sites": [["K", "8f", 0.0791, 0.1877, 0.0678], ["K", "8f", 0.1703, 0.4371, 0.432], ["Si", "4e", 0, 0.0605, 0.25], ["Si", "4e", 0, 0.5643, 0.25], ["Si", "8f", 0.0311, 0.1876, 0.874], ["Si", "8f", 0.2191, 0.4376, 0.6265], ["Si", "8f", 0.2481, 0.1876, 0.75], ["P", "8f", 0.0786, 0.3129, 0.5637], ["P", "8f", 0.1019, 0.4306, 0.185], ["P", "8f", 0.1155, 0.0554, 0.6838], ["P", "8f", 0.1345, 0.1942, 0.3151], ["P", "8f", 0.1487, 0.3197, 0.8162], ["P", "8f", 0.1719, 0.0624, 0.9364]], "relaxed_in": "r²SCAN", "starting_structure": "a measured one from the Crystallography Open Database"}, "values": {"host_band_gap_eV": 1.68, "stable_charges": [0, -1], "further_charges_may_be_stable": true, "transition_levels": [{"charges": "0/-1", "above_valence_band_eV": 0.35, "below_conduction_band_eV": 1.33}], "formation_energy_with_fermi_level_at_valence_band_top_eV": {"0": 1.1, "-1": 1.45}, "formation_energy_with_fermi_level_in_mid_gap_eV": 0.61, "growth_for_these_energies": {"favours_the_defect": "most", "chemical_potentials_from_elements_at_0_K_eV": {"K": -1.82}, "in_equilibrium_with": ["solid SiP from the Materials Project", "solid SiP₂ from the Materials Project"]}, "opposite_growth": {"chemical_potentials_from_elements_at_0_K_eV": {"K": -0.98}, "in_equilibrium_with": ["elemental Si", "solid K₂SiP₂ from the Materials Project"], "adds_to_formation_energy_eV": 0.84}, "unpaired_electrons": {"0": 1, "-1": 0}}, "ground_state": {"method": "r²SCAN", "program": "our DFT code", "energy_above_hull_meV_per_atom": 0, "magnetic_order": "none"}, "notes_on_the_results": {"notes": ["Aligned by the mean electrostatic potential, HSE06's valence-band top lies 0.31 eV below r²SCAN's, and its conduction-band bottom 0.13 eV above r²SCAN's, whose gap is 1.24 eV with the supercell's settings. Unless it is said below, a deep level stays put while those edges move, so its depth changes by that edge's shift.", "At the level (0/−1) the hole is localised on a single P (one with 3 K and 2 Si neighbours). Its energy is taken from the orbital that it empties, in the distorted cell with that orbital filled, since r²SCAN would spread it out, and moves with the valence-band top from r²SCAN to HSE06. In our tests holes that spread this far over their neighbours came out 0.2 to 0.3 eV too deep in a cell of the usual size. So this acceptor may really be shallow. It isn't known whether the defect can turn positive, since no starting structure put a second hole into the first one's distortion.", "At a charge of −1, its 8 nearest P (at first 3.29 to 3.60 Å away) move about 0.05 Å outwards, and its 2 nearest K (at first 3.60 Å away) move about 0.35 Å inwards. At a charge of 0 the defect has the localised hole. 53% of its orbital is on one P. The P's 2 bonds to Si, of 2.22 Å, lengthen by 0.04 Å, and its 3 bonds to K, of 3.28 to 3.50 Å, lengthen by 0.14 Å.", "The following capture's numbers are only for information, and aren't settled, since the carrier is loosely trapped, and in GaN such a one's emission came out 0.8 eV too low. At a charge of 0 the defect can capture an electron from the conduction-band bottom, which frees 1.33 eV. The atoms then move, by 1.8 amu^½ Å in mass-weighted distance, and give 0.17 eV to phonons, so the emission peaks at 1.17 eV. Of that relaxation, 0.03 eV is the correction for the cell's size, mostly for the ions' polarisation beyond it. The motion and its forces are only those within the cell. By the forces that set off that motion, the phonons' mean energy is 37 meV, and so the Huang–Rhys factor is 4.5. That makes the band 0.18 eV wide at half its height in the cold, and 0.24 eV at 300 K. The two states' parabolas cross 2.1 eV up, which is the classical barrier to capture without light. Any error in HSE06's gap passes into these energies.", "With the Fermi level less than 0.23 eV below the conduction-band bottom its energy is below zero, so it would form until it had pushed the Fermi level back."]}, "run_times": {"this_property": ["Our DFT code, r²SCAN single point (48 atoms, 15 k-points): 9 s on 16 vCPUs (AMD EPYC).", "Our DFT code, HSE06 single point with band energies (48 atoms, 9 k-points, bands at 1 k-point): 3.2 min on 32 vCPUs (Intel Xeon).", "Our DFT code, r²SCAN single point with band energies (48 atoms, 18 k-points, bands at 4 k-points): 28 s on 4 vCPUs (Intel Xeon 6975P-C).", "Our DFT code, r²SCAN DFPT Γ-point phonons, permittivity and Born charges with their ground state (48 atoms, 24 k-points, further k-points of its own for the field's response): 5.1 min on 16 vCPUs (AMD EPYC).", "pydefect, finite-size charge corrections, 18 runs: 2 to 6 s each on 4 vCPUs (AMD EPYC), summing to 47 s.", "Its runs, timed or not, include those on the perfect crystal, and any on an element, but not those behind its hull of competing phases."]}}